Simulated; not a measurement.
{"formula": "TlLa2AgS4", "space_group": "Cmcm", "property": "electric field gradients and quadrupole couplings", "method": {"name": "r²SCAN+rVV10", "program": "dft", "known_error": "In our tests on 74 crystals, 83 quadrupole couplings of various elements lay typically 10% from the measured ones, and within 25% four times in five, though small ones can be far off."}, "notes": ["The gradients are for atoms at rest. Vzz is the tensor's principal value of largest size. A coupling is the size of eQVzz/h, for the isotope's tabulated quadrupole moment Q (Stone, IAEA, INDC(NDS)-0833, 2021). A site's number counts its element's sites in the structure's order.", "Spin–orbit coupling is left out, which can move the gradients at and beside Tl. In our tests it moved some heavy elements' by next to nothing, and Bi's in Bi₂Se₃ by over half.", "We haven't compared a gradient at Tl with measurement, so the known error doesn't cover it.", "The remaining notes are on the crystal's structure and ground state.", "r²SCAN+rVV10 puts Cu's and Ag's filled d levels too high, so such a compound's gap is typically 0.6 to 1.1 eV too narrow, and can close."], "caution": "Some of these results are doubtful; see the notes after them.", "structure": {"cell": {"a": 4.221, "b": 13.866, "c": 14.561}, "sites": [["Tl", "4c", 0, 0.1115, 0.25], ["Ag", "4c", 0, 0.837, 0.25], ["La", "8f", 0, 0.3675, 0.0648], ["S", "4a", 0, 0, 0], ["S", "4c", 0, 0.4418, 0.25], ["S", "8f", 0, 0.2655, 0.607]], "relaxed_in": "r²SCAN+rVV10", "starting_structure": "a calculated one from the Alexandria database"}, "values": {"sites": {"Tl": {"Vzz_1e21_V_per_m2": 7.6, "asymmetry": 0.0}, "Ag": {"Vzz_1e21_V_per_m2": -1.54, "asymmetry": 0.34}, "La": {"Vzz_1e21_V_per_m2": 3.06, "asymmetry": 0.55, "Vzz_axis": "at 51° to its shortest bond (to S)", "isotope": "139La", "quadrupole_coupling_size_MHz": 15.3, "highest_NQR_line_MHz": 3.17}, "S1": {"Vzz_1e21_V_per_m2": -0.87, "asymmetry": 0.96, "isotope": "33S", "quadrupole_coupling_size_MHz": 1.46, "highest_NQR_line_MHz": 0.835}, "S2": {"Vzz_1e21_V_per_m2": -6.32, "asymmetry": 0.75, "isotope": "33S", "quadrupole_coupling_size_MHz": 10.6, "highest_NQR_line_MHz": 5.78}, "S3": {"Vzz_1e21_V_per_m2": 3.95, "asymmetry": 0.35, "isotope": "33S", "quadrupole_coupling_size_MHz": 6.62, "highest_NQR_line_MHz": 3.38}}}, "ground_state": {"method": "r²SCAN+rVV10", "program": "dft", "energy_above_hull_meV_per_atom": 29, "magnetic_order": "none"}, "notes_on_the_results": {"notes": ["Where the asymmetry is near 1, Vzz's sign and axis say little."]}, "run_times": {"this_property": ["r²SCAN+rVV10 single point with electric field gradients (16 atoms, 96 k-points): 14 s on 16 vCPUs (Intel Xeon)."]}}